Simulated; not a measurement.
{"formula": "PdCr6S8", "space_group": "R-3", "property": "electric field gradients and quadrupole couplings", "method": {"name": "r²SCAN", "program": "dft", "known_error": "In our tests on 74 crystals, none a known magnet or with a U, 83 quadrupole couplings lay typically 10% from the measured ones, but small ones can be far off, and in four salts with nearly degenerate d orbitals Fe's Mössbauer splittings were mostly 1.6 to 3 times too large."}, "notes": ["The gradients are for atoms at rest. Vzz is the tensor's principal value of largest size. A coupling is the size of eQVzz/h, for the isotope's tabulated quadrupole moment Q (Stone, IAEA, INDC(NDS)-0833, 2021). A site's number counts its element's sites in the structure's order.", "The gradients are those of the magnetic state, whose order, uneven filling of the orbitals or slight distortion can give a site a gradient or an asymmetry that the structure's symmetry forbids. Where it makes a site's atoms differ, the largest is given. An NQR line leaves out the hyperfine field of that order, which would split it.", "The remaining notes are on the crystal's structure and ground state.", "r²SCAN can choose the wrong magnetic order, or give one to a crystal that really has none."], "caution": "The crystal's structure or ground state is in some doubt; see the notes after the results.", "values": {"sites": {"Pd": {"Vzz_1e21_V_per_m2": null}, "Cr": {"Vzz_1e21_V_per_m2": 1.9, "asymmetry": 0.43, "isotope": "53Cr", "quadrupole_coupling_size_MHz": 6.89, "highest_NQR_line_MHz": 3.55}, "S1": {"Vzz_1e21_V_per_m2": 2.37, "asymmetry": 0.0, "Vzz_axis": "along c (towards a neighbouring Pd)", "isotope": "33S", "quadrupole_coupling_size_MHz": 3.98, "highest_NQR_line_MHz": 1.99}, "S2": {"Vzz_1e21_V_per_m2": -3.31, "asymmetry": 0.64, "Vzz_axis": "at 87° to its shortest bond (to Cr)", "isotope": "33S", "quadrupole_coupling_size_MHz": 5.56, "highest_NQR_line_MHz": 2.96}}}, "structure": {"cell": {"a": 9.531, "c": 10.254}, "sites": [["Pd", "3a", 0, 0, 0], ["Cr", "18f", 0.0167, 0.1865, 0.3801], ["S", "6c", 0, 0, 0.224], ["S", "18f", 0.0369, 0.4018, 0.2598]], "relaxed_in": "r²SCAN", "starting_structure": "a calculated one from the Alexandria database"}, "ground_state": {"method": "r²SCAN", "program": "dft", "energy_above_hull_meV_per_atom": 149, "magnetic_order": "antiferromagnetic"}, "notes_on_the_results": {"notes": ["In 10²¹ V/m², Vzz comes out as −5.93 (asymmetry 0.00) at Pd. That isn't given as a value, since it's what is left of large parts that cancel, on which our codes have disagreed.", "By Löwdin's projections, S1's p orbital along the axis of Vzz holds 1.51 electrons, and the two across it 1.54 each on average; S2's p orbital along the axis of Vzz holds 1.59 electrons, and the two across it 1.53 each on average. These counts move charge from anions to cations, so they compare only between sites with like neighbours, and to about 0.03 electron. In our tests an imbalance of under 0.2 electron followed the gradient poorly.", "The remaining notes are on the crystal's structure and ground state.", "Calculated moments can open a gap as narrow as this crystal's in one that is really a metal, as r²SCAN's do in TaSe₂, though a real gap may also be wider."]}, "run_times": {"this_property": ["r²SCAN single point with electric field gradients (15 atoms, 160 k-points, spin-polarised): 31 s on 16 vCPUs (AMD EPYC).", "r²SCAN single point (15 atoms, 160 k-points, spin-polarised): 34 s on 16 vCPUs (AMD EPYC).", "Together these used 17 vCPU-minutes."]}}